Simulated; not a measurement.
{"formula": "CuAlSe2", "space_group": "P-4m2", "property": "band gap", "method": {"name": "HSE06, without phonons or spin–orbit coupling, but for the values that name the coupling", "program": "dft", "known_error": "In our tests on 80 compounds of Cu or Ag, HSE06 missed the measured gap by 0.35 eV on average, and was usually too narrow."}, "values": {"band_gap_eV": 2.14, "gap_type": "direct", "valence_top_at": "Γ", "conduction_bottom_at": "Γ", "least_direct_gap_eV": 2.14, "band_gap_with_spin_orbit_eV": 2.08}, "measured": ["Measured on CuAlSe2 (chalcopyrite, I-42d): band gap 2.7 eV (direct).", "Measured on CuAlSe2 (chalcopyrite, I-42d): band gap 2.67 eV.", "Measured on CuAlSe2 (chalcopyrite, I-42d): band gap 2.71 eV.", "Measured on CuAlSe2 (I-42d): band gap 2.72 eV (298 K, direct)."], "structure": {"cell": {"a": 3.868, "c": 5.691}, "sites": [["Cu", "1a", 0, 0, 0], ["Al", "1b", 0.5, 0.5, 0], ["Se", "2g", 0, 0.5, 0.2667]], "relaxed_in": "r²SCAN+rVV10", "starting_structure": "a calculated one from the Alexandria database"}, "ground_state": {"method": "r²SCAN+rVV10", "program": "dft", "energy_above_hull_meV_per_atom": 100, "band_gap_eV": 1.53, "magnetic_order": "none"}, "notes_on_the_results": {"notes": ["The gap with spin–orbit coupling is HSE06's, less the 0.06 eV that the coupling takes from the gap in r²SCAN on this structure.", "The remaining notes are on the crystal's structure and ground state.", "The crystal lies 100 meV per atom above another structure of this formula, a measured one (COD 1542202) in space group I-42d."]}, "run_times": {"this_property": ["HSE06 single point with band energies (4 atoms, 108 k-points, bands at 1 k-point): 12 s on 16 vCPUs (AMD EPYC).", "r²SCAN single point, 2 runs (4 atoms): 10 s (100 k-points) and 10 s (490 k-points) on 4 vCPUs (AMD EPYC).", "r²SCAN single point with band energies, 2 runs (4 atoms, 100 k-points): 4 s (bands at 3 k-points) and 6 s (bands at 88 k-points) on 4 vCPUs (AMD EPYC).", "r²SCAN+SOC single point with band energies (4 atoms, 100 k-points, with a search for the band edges over many further k-points): 18 s on 4 vCPUs (AMD EPYC).", "Together these used 6.4 vCPU-minutes.", "Of these, the runs added for a study of the band edges with spin–orbit coupling (methods run: r²SCAN, r²SCAN+SOC) used 3.2 vCPU-minutes.", "A calculation may also rest on runs that weren't added for it."]}}